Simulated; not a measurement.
{"formula": "NaTi2(PO4)3", "space_group": "R-3c", "property": "band gap", "method": {"name": "HSE06, without phonons or spin–orbit coupling, but for the values that name the coupling", "program": "dft"}, "notes": ["HSE06's band edges were sought on its k-mesh, at points where the ground state's bands lie at or near their edges, and where its own levels pointed to a narrower gap. So a place that symmetry doesn't fix is usually taken from those bands, and is only rough.", "Coordinates of k are in the reciprocal axes of the conventional cell."], "caution": "The crystal's structure or ground state is in some doubt; see the notes after the results.", "structure": {"cell": {"a": 8.541, "c": 21.722}, "sites": [["Na", "6b", 0, 0, 0], ["Ti", "12c", 0, 0, 0.1441], ["P", "18e", 0.2877, 0, 0.25], ["O", "36f", 0.0187, 0.1952, 0.1923], ["O", "36f", 0.0269, 0.1914, 0.913]], "relaxed_in": "r²SCAN", "starting_structure": "a calculated one from the Materials Project"}, "values": {"band_gap_eV": 4.27, "gap_type": "indirect", "valence_top_at": "Γ", "conduction_bottom_at": "near k = (0.17, 0.17, 0)", "least_direct_gap_eV": 4.32, "least_direct_gap_at": "near k = (0, 0, 0.4)", "band_gap_with_spin_orbit_eV": 4.27}, "ground_state": {"method": "r²SCAN", "program": "dft", "energy_above_hull_meV_per_atom": 0, "band_gap_eV": 2.97, "magnetic_order": "none"}, "notes_on_the_results": {"notes": ["At their nearest, the two edges' k-points lie 0.25 Å⁻¹ apart.", "Spin–orbit coupling doesn't change the gap in r²SCAN on this structure, and so is taken not to change HSE06's.", "The remaining notes are on the crystal's structure and ground state.", "Learned potentials relaxed some other structures of this formula and put them higher, and DFT didn't calculate them, so one may still be lower."], "on_the_method": {"known_error": "In our tests on 35 oxides of early transition metals to which it gave over 4 eV, HSE06's gap was always wider than the measured one, mostly an edge of absorption, by 1.0 eV on average."}}, "run_times": {"this_property": ["HSE06 single point with band energies (36 atoms, 3×3×3 k-mesh, bands at 5 k-points): 43 s on 16 vCPUs (AMD EPYC).", "r²SCAN+SOC single point with band energies (36 atoms, 3×3×3 k-mesh, with a search for the band edges over many further k-points): 21 s on 16 vCPUs (AMD EPYC).", "Together these used 17 vCPU-minutes.", "Of these, the runs added for a study of the band edges with spin–orbit coupling (methods run: r²SCAN+SOC) used 5.6 vCPU-minutes.", "A calculation may also rest on runs that weren't added for it."]}}